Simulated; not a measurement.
{"formula": "CaMg2Bi2", "space_group": "P-3m1", "property": "orbital make-up of the electronic states", "method": {"name": "r²SCAN+rVV10, with Löwdin's projections of the states", "program": "our DFT code", "known_error": "In our tests on 61 crystals, our DFT code and VASP agreed within 0.05 eV on a centre and 1 point on a share nine times in ten, but another choice of orbitals often changes a share by 10 to 60% of itself, and typically moves a centre by 0.1 eV, or by 0.3 for an early metal's d and 0.7 for a metal's p."}, "notes": ["Our DFT code projects the states on free atoms' orbitals, made orthogonal by Löwdin's method, and our own script averages over energy, so counts and shares are approximate.", "A shell's centre is the mean energy of the middle 80% of its filled states, over all its element's atoms, and its marks are the means around their 10% and 90% points. Its count includes its share of the bonds, so a formally empty shell has one too.", "Energies are from the valence-band top, and states are counted down to −17 eV. A shell may have gaps between its marks, so its centre is a mean and needn't be a level. Weight in a distant band can pull a mark far out, and the centre too.", "The shares of the highest filled and the lowest empty state are means over any states that are degenerate with them. Those within 0.3 eV can differ, since a flatter band nearby can outweigh that state.", "The empty d shell of Ca is projected on for the shares, and not for the counts.", "The d shell of Ca is wide enough to take in part of the neighbours' states, so its weight in the filled states can be too high.", "These states are calculated without spin–orbit coupling, which would split Bi 6p, and could mix or swap the make-up of the band edges.", "The remaining notes are on the crystal's structure and ground state.", "The ground state's two gaps alone don't show whether spin–orbit coupling has inverted the bands.", "Without spin–orbit coupling, the gap in r²SCAN+rVV10 of a compound of Pb, Bi or Po can be far wider than the real one, as it is in PbTe and Bi₂Te₃.", "With spin–orbit coupling a gap in r²SCAN+rVV10 is usually too narrow, unless the bands are inverted, so it needn't be nearer the real one than the gap without."], "caution": "Some of these results are doubtful; see the notes after them.", "values": {"filled_shells": {"Bi 6s": {"electrons_per_atom": 1.8, "centre_eV": -10.75, "lower_mark_eV": -11.1, "upper_mark_eV": -9.2}, "Bi 6p": {"electrons_per_atom": 4.9, "centre_eV": -2.17, "lower_mark_eV": -3.9, "upper_mark_eV": -1.0}}, "shares_within_0.3_eV_of_the_valence_band_top_percent": {"Bi 6p": 94, "Ca 3d": 3, "the rest": 3}, "shares_within_0.3_eV_of_the_conduction_band_bottom_percent": {"Ca 3d": 44, "Bi 6p": 5, "Bi 6s": 1, "the rest": 50}, "shares_of_the_highest_filled_state_percent": {"Bi 6p": 97, "Bi 6s": 1, "the rest": 2}, "shares_of_the_lowest_empty_state_percent": {"Ca 3d": 44, "Bi 6p": 4, "Bi 6s": 1, "the rest": 51}}, "structure": {"cell": {"a": 4.735, "c": 7.652}, "sites": [["Ca", "1a", 0, 0, 0], ["Mg", "2d", "1/3", "2/3", 0.3715], ["Bi", "2d", "1/3", "2/3", 0.7591]], "relaxed_in": "r²SCAN+rVV10", "starting_structure": "a measured one from the Crystallography Open Database"}, "ground_state": {"method": "r²SCAN+rVV10", "program": "our DFT code", "energy_above_hull_meV_per_atom": 0, "magnetic_order": "none"}, "notes_on_the_results": {"notes": ["The rest of the states lies in shells that aren't named, such as most elements' outer s, or in no orbital, as between the atoms. At the conduction-band bottom it is so large that the named shells are a poor description. Most metals' empty p shells aren't projected on, so their neighbours' counts and shares take in part of that weight."]}, "run_times": {"this_property": ["Our DFT code, r²SCAN+rVV10 single point with density of states, 2 runs (5 atoms, 144 k-points, 1,568-point k-mesh for the density of states): 6 to 9 s each on 16 vCPUs (AMD EPYC).", "Of these, the runs added for the analysis of the shells used 2.4 vCPU-minutes.", "Of these, the runs added for the analysis of the band edges used 96 vCPU-seconds."]}}